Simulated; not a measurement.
{"formula": "RbI", "space_group": "Fm-3m", "property": "an insulator's quasiparticle gap, with spin–orbit coupling", "method": {"name": "G₀W₀ with spin–orbit coupling, starting from the crystal as relaxed in r²SCAN+rVV10", "program": "dft", "run_in": "G₀W₀ with spin–orbit coupling", "as_run": ["G₀W₀ from r²SCAN, by the DFT code, on the structure that r²SCAN+rVV10 relaxed in the DFT code, with the screening's full dependence on frequency and without phonons. Each band edge is then moved as spin–orbit coupling moves it in r²SCAN."], "by_quantity": ["band gap, least direct gap: G₀W₀ from r²SCAN, plus r²SCAN's shift by spin–orbit coupling"], "in_general": "One step of many-body perturbation theory corrects the band edges, usually r²SCAN's. With elements beyond Ni, each then moves as spin–orbit coupling moves it in r²SCAN. Excitons and phonons are left out. On 23 heavy-atom crystals it missed measured gaps by 0.2 eV on average and 0.9 at worst, mostly too wide. Beyond those, CsF's was 0.8 too narrow. Copper's filled d levels make gaps about 1 eV too narrow, probably partly because our basis is incomplete. The DFT code calculates the quasiparticle levels, and r²SCAN's with and without the coupling. Our own scripts extrapolate the first in plane waves and k-points, interpolate them onto the crystal's denser bands, and add the coupling's effect.", "caveats": ["No parameter was fitted to measurement, but r²SCAN is G₀W₀'s usual start here because it came nearest to measured gaps in tests, which may have included this crystal."]}, "notes": ["G₀W₀ from r²SCAN, by the DFT code, on the structure that r²SCAN+rVV10 relaxed in the DFT code, with the screening's full dependence on frequency and without phonons. Each band edge is then moved as spin–orbit coupling moves it in r²SCAN."], "values": {"band_gap_by_G₀W₀_plus_r²SCAN's_shift_by_spin–orbit_coupling_in_eV": 6.2, "least_direct_gap_by_G₀W₀_plus_r²SCAN's_shift_by_spin–orbit_coupling_in_eV": 6.2, "excess_of_the_least_direct_gap_over_the_band_gap_by_G₀W₀_plus_r²SCAN's_shift_by_spin–orbit_coupling_in_eV": 0}, "structure": {"cell": {"a": 7.303}, "sites": [["Rb", "4a", 0, 0, 0], ["I", "4b", 0.5, 0.5, 0.5]], "relaxed_in": "r²SCAN+rVV10", "starting_structure": "a measured one from the Crystallography Open Database"}, "notes_on_the_results": {"notes": ["Band gap in G₀W₀, with spin–orbit coupling: 6.20 eV, direct, at Γ. Without the coupling the band gap is 6.51 eV. The steps and the error that follow are of that gap.", "In r²SCAN without rVV10, G₀W₀'s two edge states lie 4.54 eV apart. With bare exact exchange in place of r²SCAN's exchange and correlation they would lie 10.6 eV apart, so screening takes back 4.1 eV. The quasiparticles' weights Z are 0.82 at the top and 0.86 at the bottom.", "Convergence: 64 k-points, with the screening and the empty bands cut off at 100 eV, give an unconverged 6.35 eV. Extrapolating the mesh, from 27 and 64 points, changes that by −0.01 eV. Extrapolating the basis, by runs with harder PAW files and cutoffs of up to 400 eV on a coarser mesh, and by a remainder that is fitted to higher cutoffs in small cells, changes it by +0.17 eV. The numerical error is about ±0.05 eV, mostly from the basis."], "on_the_method": {"caveats": ["The numerical error is about ±0.05 eV, mostly from the basis."], "uncertainty_of_the_calculation": {"band gap": "0.05 eV"}}}, "run_times": {"this_calculation": ["G₀W₀@r²SCAN quasiparticle energies with their ground state, 6 runs (2 atoms): from 5 s (3×3×3 k-mesh, 234 bands, 100 eV screening cutoff) to 6.0 min (2×2×2 k-mesh, 1,782 bands, 400 eV screening cutoff) on 4 vCPUs (Intel Xeon), summing to 8.8 min.", "r²SCAN+rVV10 single point with band energies (2 atoms, 5×5×5 k-mesh, bands at 3 k-points): 3 s on 4 vCPUs (Intel Xeon).", "r²SCAN single point, 2 runs (2 atoms): 4 s (5×5×5 k-mesh) and 4 s (7×7×7 k-mesh) on 4 vCPUs (Intel Xeon).", "r²SCAN single point with band energies, 2 runs (2 atoms, 5×5×5 k-mesh): 3 s (bands at 2 k-points) and 5 s (bands at 29 k-points) on 4 vCPUs (Intel Xeon).", "r²SCAN+SOC single point with band energies (2 atoms, 5×5×5 k-mesh, with a search for the band edges over many further k-points): 7 s on 4 vCPUs (Intel Xeon).", "Together these used 37 vCPU-minutes."]}}